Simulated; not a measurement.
{"formula": "Ca3PbI8", "space_group": "R-3m", "property": "band gap under pressure", "method": {"name": "r²SCAN+rVV10, from cells of slightly less and more volume with the shape and atoms relaxed, at 0 K", "program": "dft", "known_error": "In our tests of r²SCAN on nine mostly stiff crystals without moments, the gap's dE/d ln V was on average 1.0 eV from the measured one and its dE/dP 7 meV per GPa, though a soft crystal's error per GPa can be many times that."}, "notes": ["Its molecules, chains or layers are only weakly bound to one another, so the modulus, and any slope per GPa, is rough.", "The slopes leave out spin–orbit coupling, which can change them.", "The remaining notes are on the crystal's structure and ground state.", "Without spin–orbit coupling, the gap in r²SCAN+rVV10 of a halide of Tl or Pb is typically about 10% too narrow.", "With spin–orbit coupling a gap in r²SCAN+rVV10 is usually too narrow, so it needn't be nearer the real one than the gap without."], "caution": "Some of these results are doubtful; see the notes after them.", "structure": {"cell": {"a": 9.013, "c": 21.029}, "sites": [["Ca", "9d", 0.5, 0, 0.5], ["Pb", "3b", 0, 0, 0.5], ["I", "6c", 0, 0, 0.2505], ["I", "18h", 0.1623, 0.8377, 0.0813]], "relaxed_in": "r²SCAN+rVV10", "starting_structure": "a guess, made by putting other elements into another crystal's structure, and relaxing or resizing it with learned potentials"}, "values": {"gap_slope_with_pressure_meV_per_GPa": -85.3, "gap_slope_with_log_volume_eV": 1.16, "least_direct_gap_slope_with_log_volume_eV": 0.69, "hydrostatic_bulk_modulus_GPa": 13.6}, "ground_state": {"method": "r²SCAN+rVV10", "program": "dft", "energy_above_hull_meV_per_atom": 2, "band_gap_eV": 3.45, "band_gap_with_spin_orbit_eV": 2.82, "magnetic_order": "none"}, "notes_on_the_results": {"notes": ["With 2% less and more volume (steps of 0.02 in ln V), and the shape and atoms relaxed, the pressure changes by +0.30 and −0.25 GPa, which is a bulk modulus of 13.6 GPa. Each 1% of volume changes a by 0.23% and c by 0.55%.", "The r²SCAN+rVV10 gap changes by −25 meV when squeezed and by +22 meV when stretched, so dE/d ln V is 1.16 eV and dE/dP is −85.3 meV per GPa.", "The least direct gap changes by −14 meV when squeezed and by +13 meV when stretched, so its dE/d ln V is 0.69 eV and its dE/dP is −50.9 meV per GPa.", "A slope of under 1 eV in the volume is within the method's error, so even its sign is unsure.", "The remaining notes are on the crystal's structure and ground state.", "Learned potentials relaxed some other structures of this formula and put them higher, and DFT didn't calculate them, so one may still be lower."]}, "run_times": {"this_property": ["r²SCAN+rVV10 relaxation in a fixed cell, 5 runs (12 atoms, 80 k-points): from 5 s (1 step) to 69 s (4 steps) on 16 vCPUs, summing to 1.8 min.", "r²SCAN+rVV10 single point with band energies, 3 runs (12 atoms, 3×3×3 k-mesh, bands at 25 k-points): 7 to 14 s each on 16 vCPUs (Intel Xeon), summing to 32 s.", "Together these used 37 vCPU-minutes."]}}